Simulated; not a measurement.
{"formula": "CaLa2Ta2N6", "space_group": "I4/mmm", "property": "Seebeck coefficient against doping and temperature", "of": {"carriers": "holes"}, "method": {"name": "Boltzmann equation at a constant relaxation time, on r²SCAN's bands with spin–orbit coupling", "program": "The DFT code and BoltzTraP2 26.3.1", "known_error": "In our tests on 18 doped crystals with gaps under 1 eV in r²SCAN, it missed 76 measured coefficients by 24 μV/K in the median, and nine in ten by under 100. Our checks add no k-points between the lines that a note describes, so a value can occasionally be off by several times what they show, above all where many bands cross near an edge, as in a supercell."}, "notes": ["The undoped values hang on the gap, and the coefficient above all on the assumption that electrons and holes have the same relaxation time. At 300 K they hold only for a perfect crystal, since a real one's defects can outnumber so few carriers.", "Each mass is that of one parabolic band with as many holes and the same conductivity or Seebeck coefficient. Those are of the holes alone, and count the undoped crystal's own among them.", "While one sign of carrier conducts, the coefficient depends on how the relaxation time changes with energy, and not on its length. The second set of values has scattering in proportion to the density of states, which in doped crystals missed measurements by more, nearly always falling short, and sometimes had the wrong sign.", "The highest power factor is sought among the dopings of 10¹⁷ to 10²¹ per cm³ that give the coefficient the carriers' own sign, and leave the Fermi level within 0.5 eV of the gap.", "Doping only moves the Fermi level in the static crystal's bands, which is crude at 10²¹ per cm³. Phonon drag and polarons are left out, and whether the crystal can be so doped or so heated isn't calculated."], "caution": "Some of these results are doubtful; see the notes after them.", "structure": {"cell": {"a": 4.051, "c": 19.847}, "sites": [["Ca", "2a", 0, 0, 0], ["La", "4e", 0, 0, 0.1781], ["Ta", "4e", 0, 0, 0.4007], ["N", "4e", 0, 0, 0.3041], ["N", "8g", 0, 0.5, 0.0839]], "relaxed_in": "r²SCAN", "starting_structure": "a calculated one, made by putting other elements into a structure from the Materials Project or the Crystallography Open Database and relaxing it with the learned potential PET-OMat"}, "values": {"net_doping_per_cm3": [1e+18, 1e+19, 1e+20, 1e+21], "seebeck_coefficient_microvolt_per_K": {"300 K": [480, 324, 129, 36], "600 K": [-156, 148, 193, 66], "900 K": [-138, -79, 194, 92]}, "seebeck_coefficient_with_scattering_by_density_of_states_microvolt_per_K": {"300 K": [383, 319, 125, 21], "600 K": [-248, -38, 164, 31], "900 K": [-172, -149, 109, 51]}, "seebeck_coefficient_by_axis_microvolt_per_K": {"a": {"300 K": [480, 324, 129, 36], "600 K": [-156, 148, 193, 66], "900 K": [-137, -78, 194, 92]}, "c": {"300 K": [-496, null, null, 104], "600 K": [-522, -527, null, 168], "900 K": [-562, -575, -364, 217]}}, "conductivity_over_relaxation_time_1e18_per_ohm_m_s": {"300 K": [0.036, 0.34, 3.4, 28], "600 K": [0.5, 0.51, 3.3, 27], "900 K": [2.0, 1.9, 3.4, 27]}, "conductivity_over_relaxation_time_by_axis_1e18_per_ohm_m_s": {"a": {"300 K": [0.053, 0.51, 5.1, 42], "600 K": [0.74, 0.76, 4.9, 41], "900 K": [3.1, 2.8, 5.1, 40]}, "c": {"300 K": [4.6e-06, null, null, 0.011], "600 K": [0.00085, 0.00035, null, 0.014], "900 K": [0.01, 0.0077, 0.0021, 0.019]}}, "undoped_seebeck_coefficient_microvolt_per_K": {"300 K": -318, "600 K": -189, "900 K": -144}, "undoped_seebeck_coefficient_with_scattering_by_density_of_states_microvolt_per_K": {"300 K": -489, "600 K": -258, "900 K": -174}, "undoped_seebeck_coefficient_by_axis_microvolt_per_K": {"a": {"300 K": -318, "600 K": -189, "900 K": -143}, "c": {"300 K": -503, "600 K": -516, "900 K": -560}}, "undoped_conductivity_over_relaxation_time_1e18_per_ohm_m_s": {"300 K": 0.015, "600 K": 0.53, "900 K": 2.1}, "undoped_conductivity_over_relaxation_time_by_axis_1e18_per_ohm_m_s": {"a": {"300 K": 0.022, "600 K": 0.79, "900 K": 3.1}, "c": {"300 K": 4.1e-05, "600 K": 0.00096, "900 K": 0.01}}, "undoped_carriers_of_each_sign_per_cm3": {"300 K": 9.7e+16, "600 K": 3.8e+18, "900 K": 1.7e+19}, "fermi_level_below_the_valence_band_top_eV": {"300 K": [-0.1, -0.04, 0.04, 0.3], "600 K": [-0.17, -0.12, 0.01, 0.29], "900 K": [-0.18, -0.16, -0.03, 0.28]}, "conductivity_mass_in_electron_masses": {"300 K": [0.82, 0.82, 0.84, 1.0], "600 K": [0.85, 0.86, 0.87, 1.0], "900 K": [0.9, 0.9, 0.91, 1.1]}, "seebeck_mass_in_electron_masses": {"300 K": [1.3, 1.2, 1.1, 1.2], "600 K": [1.0, 1.0, 1.0, 1.1], "900 K": [1.0, 1.0, 1.0, 1.1]}, "highest_power_factor_over_relaxation_time_1e10_W_per_m_K2_s": {"300 K": 6.0, "600 K": 13, "900 K": 24}, "doping_at_that_power_factor_per_cm3": {"300 K": 6e+19, "600 K": 2e+20, "900 K": 6e+20}, "seebeck_coefficient_at_that_power_factor_microvolt_per_K": {"300 K": 167, "600 K": 148, "900 K": 118}, "gap_of_these_bands_eV": 0.29}, "ground_state": {"method": "r²SCAN", "program": "dft", "energy_above_hull_meV_per_atom": 14, "magnetic_order": "none"}, "notes_on_the_results": {"notes": ["The undoped crystal's own electrons and holes change the coefficient by 10 μV/K or more up to 10¹⁸ per cm³ at 300 K, up to 10¹⁹ at 600 K and up to 10²⁰ at 900 K, and the second set's often at heavier doping and lower temperature too. Those values, of which some even have their sign reversed, hang on the gap, and on giving electrons and holes the same relaxation time. r²SCAN usually makes a gap too narrow. HSE06 gives these bands a gap of 0.78 eV.", "The bands have a gap of 0.29 eV, against a gap of 0.29 eV without spin–orbit coupling. r²SCAN puts empty f bands too low and filled ones too high, so these results would be unreliable if the narrow f bands of La lay near a band edge, which this calculation doesn't tell.", "Within 0.3 eV of their top, the valence bands have maxima at the zone-boundary point k = (0.5, 0.5, 0.5) (one valley) and at the zone-boundary point k = (0.5, 0.5, 0) (one valley, 0.22 eV lower). Here k is in the reciprocal axes of the conventional cell. Valleys with a barrier of under 15 meV between them count as one. Where two bands cross, the interpolation can make the crossing look like a valley.", "The sums count the calculated bands' states within 1.2 eV of the band edges, with BoltzTraP2's limit on the Fermi function's argument (fd._FD_XMAX) set to 60. For the second set, our script finds the mean squared velocity at each energy in bins of 0.005 meV, on up to eight randomly shifted k-meshes.", "BoltzTraP2 interpolated the bands from 207 k-points that symmetry leaves distinct, and misses further points near the edges by about 1 meV. The crystal's lattice planes lie up to 9.9 Å apart, so each k-point near a band edge was put on a line of 12 across the zone, at right angles to those planes. As a check, the sums were repeated with lines of half as many, and with a Fourier series that is smoother from one line to the next, and on a coarser mesh of the interpolated bands, each time with other random shifts. That changes the given tables of Seebeck coefficients and conductivities by 5% or less, with a coefficient's size taken as at least 86 μV/K and at most 500. Any that it changes by over 5%, or doesn't give, is null, as is an axis's coefficient wherever its conductivity is. So is any mass or power factor that rests on one, or itself changes by over 10%, or whose best doping isn't settled.", "The values without an axis are for grains of all orientations side by side. It can conduct under 5% as well along c as it does at best, so the coefficient there is of little use, and a few carriers of the other sign can set it.", "The remaining notes are on the crystal's structure and ground state.", "In r²SCAN, a gap as narrow as this crystal's is often half the real one, or less."]}, "run_times": {"this_property": ["r²SCAN+SOC single point with band energies, 4 runs (11 atoms, 100 k-points): from 6 s (bands at 25 k-points) to 14 s (bands at 54 k-points) on 16 vCPUs (AMD EPYC), summing to 41 s.", "r²SCAN+SOC single point with band energies (11 atoms, 100 k-points, bands at 68 k-points): 2.0 min on 4 vCPUs (Intel Xeon).", "BoltzTraP2, band interpolation and Boltzmann transport, 4 runs (11 atoms, 7 bands): from 17 s to 40 s (both of those: 207 irreducible k-points) on 4 vCPUs (Intel Xeon), summing to 99 s.", "BoltzTraP2, band interpolation and search for valleys (11 atoms, 7 bands, 145 irreducible k-points): 7 s on 4 vCPUs (AMD EPYC).", "Together these used 26 vCPU-minutes."]}}